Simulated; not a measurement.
{"formula": "Y3Ga5HfO14", "space_group": "P321", "property": "large polarons", "method": {"name": "r²SCAN, by Fröhlich's model and Feynman's solution of it, from the band masses, the Born charges and the vibrations at Γ", "program": "dft", "known_error": "In our tests on six simple semiconductors and halides, the electrons' coupling lay within 20% of the value that follows from measurements in five (listed by Devreese, arXiv:cond-mat/0004497) and was half of it in CuCl (whose measured phonon we took from memory), and holes, edges of d or f bands and compounds of Pb, Bi or Po weren't tested."}, "notes": ["The values leave out spin–orbit coupling.", "The remaining notes are on the crystal's structure and ground state.", "The gap in r²SCAN is typically 20 to 30% too narrow, by our tests."], "caution": "Some of these results are doubtful; see the notes after them.", "structure": {"cell": {"a": 8.01, "c": 5.091}, "sites": [["Y", "3e", 0.4253, 0, 0], ["Ga", "2d", "1/3", "2/3", 0.4642], ["Ga", "3f", 0.7537, 0, 0.5], ["Hf", "1a", 0, 0, 0], ["O", "2d", "1/3", "2/3", 0.8186], ["O", "6g", 0.0721, 0.232, 0.7521], ["O", "6g", 0.1338, 0.6718, 0.2874]], "relaxed_in": "r²SCAN", "starting_structure": "a guess, made by putting other elements into another crystal's structure, and relaxing or resizing it with learned potentials"}, "values": {"electron_frohlich_coupling": null, "electron_polaron_binding_meV": null, "electron_polaron_mass_m_e": null, "hole_frohlich_coupling": null, "hole_polaron_binding_meV": null, "hole_polaron_mass_m_e": null, "mean_longitudinal_polar_phonon_meV": null}, "ground_state": {"method": "r²SCAN", "program": "dft", "energy_above_hull_meV_per_atom": 75, "magnetic_order": "none"}, "notes_on_the_results": {"notes": ["A vibration at Γ is imaginary, at 50i cm⁻¹, so the crystal would distort. That vibration's kinetic energy is 65% O and 32% Y. The model can't be solved with that vibration. ε∞, which doesn't depend on the vibrations, is 3.77."]}, "run_times": {"this_property": ["r²SCAN DFPT Γ-point phonons, permittivity and Born charges with their ground state (23 atoms, 36 k-points, further k-points of its own for the field's response): 84 s on 16 vCPUs (Intel Xeon).", "r²SCAN single point with band energies, 2 runs (23 atoms, 36 k-points): 22 s (bands at 56 k-points) and 77 s (bands at 196 k-points) on 16 vCPUs (Intel Xeon).", "r²SCAN single point with band energies, 3 runs (23 atoms, 36 k-points): from 20 s (bands at 4 k-points) to 29 s (bands at 9 k-points) on 4 vCPUs (Intel Xeon), summing to 76 s.", "Together these used 54 vCPU-minutes."]}}